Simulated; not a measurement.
{"formula": "SrAg3Al", "space_group": "Cmcm", "property": "electric field gradients and quadrupole couplings", "method": {"name": "r²SCAN", "program": "dft", "known_error": "In our tests on 74 crystals, 83 quadrupole couplings of various elements lay typically 10% from the measured ones, and within 25% four times in five, though small ones can be far off."}, "notes": ["The gradients are for atoms at rest. Vzz is the tensor's principal value of largest size. A coupling is the size of eQVzz/h, for the isotope's tabulated quadrupole moment Q (Stone, IAEA, INDC(NDS)-0833, 2021). A site's number counts its element's sites in the structure's order."], "caution": "Some of these results are doubtful; see the notes after them.", "structure": {"cell": {"a": 6.232, "b": 12.754, "c": 5.453}, "sites": [["Sr", "4c", 0, 0.3861, 0.25], ["Ag", "4c", 0, 0.816, 0.25], ["Ag", "8g", 0.2341, 0.1423, 0.25], ["Al", "4a", 0, 0, 0]], "relaxed_in": "r²SCAN", "starting_structure": "a calculated one from the Alexandria database"}, "values": {"sites": {"Sr": {"Vzz_1e21_V_per_m2": 3.61, "asymmetry": 0.19, "isotope": "87Sr", "quadrupole_coupling_size_MHz": 26.6, "highest_NQR_line_MHz": 4.42}, "Ag1": {"Vzz_1e21_V_per_m2": 8.86, "asymmetry": 0.78}, "Ag2": {"Vzz_1e21_V_per_m2": -7.68, "asymmetry": 0.17}, "Al": {"Vzz_1e21_V_per_m2": -0.68, "asymmetry": 0.74, "Vzz_axis": "at 52° to its shortest bond (to Ag)", "isotope": "27Al", "quadrupole_coupling_size_MHz": 2.41, "highest_NQR_line_MHz": 0.664}}}, "ground_state": {"method": "r²SCAN", "program": "dft", "energy_above_hull_meV_per_atom": 68, "magnetic_order": "none"}, "notes_on_the_results": {"notes": ["At Al, a coarser mesh of k-points changes the gradient by 5%.", "By Löwdin's projections, Al's p orbital along the axis of Vzz holds 0.97 electrons, and the two across it 0.85 each on average. These counts move charge from anions to cations, so they compare only between sites with like neighbours, and to about 0.03 electron. In our tests an imbalance of under 0.2 electron followed the gradient poorly.", "At Sr, Ag1 and Ag2, a coarser mesh of k-points may change the gradient by up to a quarter, or by 0.04 × 10²¹ V/m² where it is small."]}, "run_times": {"this_property": ["r²SCAN single point with electric field gradients, 2 runs (10 atoms): 16 s (840 k-points) and 23 s (1,920 k-points) on 16 vCPUs (Intel Xeon).", "r²SCAN single point (10 atoms, 420 k-points): 55 s on 4 vCPUs (Intel Xeon).", "Together these used 14 vCPU-minutes."]}}